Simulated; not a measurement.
{"formula": "BaSiS3", "space_group": "C2/c", "property": "orbital make-up of the electronic states", "method": {"name": "r²SCAN+rVV10, with Löwdin's projections of the states", "program": "our DFT code", "known_error": "In our tests on 61 crystals, our DFT code and VASP agreed within 0.05 eV on a centre and 1 point on a share nine times in ten, but another choice of orbitals often changes a share by 10 to 60% of itself, and typically moves a centre by 0.1 eV, or by 0.3 for an early metal's d and 0.7 for a metal's p."}, "notes": ["Our DFT code projects the states on free atoms' orbitals, made orthogonal by Löwdin's method, and our own script averages over energy, so counts and shares are approximate.", "A shell's centre is the mean energy of the middle 80% of its filled states, over all its element's atoms, and its marks are the means around their 10% and 90% points. Its count includes its share of the bonds, so a formally empty shell has one too.", "Energies are from the valence-band top, and states are counted down to −17 eV. A shell may have gaps between its marks, so its centre is a mean and needn't be a level. Weight in a distant band can pull a mark far out, and the centre too.", "The shares of the highest filled and the lowest empty state are means over any states that are degenerate with them. Those within 0.3 eV can differ, since a flatter band nearby can outweigh that state.", "The rest of the states lies in shells that aren't named, such as most elements' outer s, or in no orbital, as between the atoms. Most metals' empty p shells aren't projected on, so their neighbours' counts and shares take in part of that weight.", "The empty d shell of Ba is projected on for the shares, and not for the counts.", "The d shell of Ba is wide enough to take in part of the neighbours' states, so its weight in the filled states can be too high.", "These states are calculated without spin–orbit coupling, which would split Ba 5p.", "The remaining notes are on the crystal's structure and ground state.", "The gap in r²SCAN+rVV10 is typically 20 to 30% too narrow, by our tests."], "values": {"filled_shells": {"Ba 5p": {"electrons_per_atom": 6.0, "centre_eV": -11.75, "lower_mark_eV": -12.5, "upper_mark_eV": -11.2}, "Si 3p": {"electrons_per_atom": 2.2, "centre_eV": null, "lower_mark_eV": null, "upper_mark_eV": -2.6}, "S 3p": {"electrons_per_atom": 4.9, "centre_eV": -1.92, "lower_mark_eV": -5.1, "upper_mark_eV": -0.4}}, "shares_within_0.3_eV_of_the_valence_band_top_percent": {"S 3p": 94, "Ba 5d": 3, "the rest": 2}, "shares_within_0.3_eV_of_the_conduction_band_bottom_percent": {"Ba 5d": 41, "S 3p": 18, "Si 3p": 4, "the rest": 38}, "shares_of_the_highest_filled_state_percent": {"S 3p": 97, "Ba 5d": 1, "the rest": 1}, "shares_of_the_lowest_empty_state_percent": {"Ba 5d": 43, "S 3p": 16, "Si 3p": 3, "the rest": 37}}, "structure": {"cell": {"a": 15.601, "b": 8.994, "c": 13.532, "beta": 112.8}, "sites": [["Ba", "4c", 0.25, 0.25, 0], ["Ba", "8f", 0.0798, 0.2405, 0.5003], ["Si", "4e", 0, 0.6681, 0.25], ["Si", "8f", 0.1236, 0.039, 0.2515], ["S", "4e", 0, 0.1526, 0.25], ["S", "8f", 0.0492, 0.4372, 0.8977], ["S", "8f", 0.1185, 0.2025, 0.7504], ["S", "8f", 0.1281, 0.0932, 0.1041], ["S", "8f", 0.226, 0.0935, 0.3983]], "relaxed_in": "r²SCAN+rVV10", "starting_structure": "a calculated one from the Alexandria database"}, "ground_state": {"method": "r²SCAN+rVV10", "program": "our DFT code", "energy_above_hull_meV_per_atom": 60, "magnetic_order": "none"}, "notes_on_the_results": {"notes": ["Part of Si 3p lies far down, among the s bands, which pull its lower mark down to −12.8 eV, and can pull its centre too, which comes out at −6.63 eV, so neither is given as a value.", "The highest energy at which Ba 5p holds most of the states is −10.86 eV, and the next band begins 3.60 eV above that."]}, "run_times": {"this_property": ["Our DFT code, r²SCAN+rVV10 single point with density of states, 2 runs (30 atoms, 4×4×4 k-mesh, 8×8×8 k-mesh for the density of states): 2.9 to 3.2 min each on 16 vCPUs (AMD EPYC).", "Of these, the runs added for the analysis of the shells (methods run: r²SCAN+rVV10) used 51 vCPU-minutes.", "Of these, the runs added for the analysis of the band edges (methods run: r²SCAN+rVV10) used 46 vCPU-minutes.", "A calculation may also rest on runs that weren't added for it."]}}